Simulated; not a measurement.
{"material": "amorphous Ge₁₈Nb₁₁La₇Te₆₄ oxide", "family": "optical oxide films and glasses", "design": {"base": "Te", "second": "La", "second_percent": 7, "third": "Ge", "third_percent": 18, "fourth": "Nb", "fourth_percent": 11}, "nominal_atomic_percent": {"Ge": 5.96, "La": 2.32, "Nb": 3.64, "O": 66.89, "Te": 21.19}, "method": "One cell of this glass, which learned potentials quenched from the melt and DFT then relaxed. One cell's values scatter about the glass's. Springs kept the hot anions from pairing. So fast a quench leaves more disorder than a real glass has, and the composition may really crystallise or unmix. VASP then calculated the cells in r²SCAN+rVV10 at one k-point, without spin. A cell counts as relaxed if no force is over 0.15 eV/Å. A learned potential proposes how the ions follow a strain or a field, and directions in which it slides are pinned. That can leave one cell's modulus a fifth too high. The moduli are Voigt's averages, an upper bound. Neighbours are counted within 1.32 times the cation's usual distance to its three nearest anions, and their means are over the cations. The mean bond length averages each kind of bond's median. The formation energy is from the elements' crystals and molecules, whose runs had their own cutoff and k-meshes, with no correction. The electrons' responses are plain r²SCAN's. The spectrum is of independent electrons on a finer mesh, with the empty bands raised by HSE06's shift. Tauc's line is fitted where α is 30,000 to 200,000 per cm, and no gap is given where it ends well below the cells' lowest transitions. The index is at 633 nm, from ε∞ in a finite field, with that spectrum's dispersion.", "check_against_measurements": {"summary": "Against measurements on dense films and bulk glasses of oxides and oxynitrides, this method's mean error, and its root-mean-square error in a change, were: density 1% low and 5% (45 cases); Young's modulus 18% low and 21% (29 cases); index 1% high and 3% (34 cases); dielectric constant κ 3% low and 37% (76 cases); Tauc gap 13% low and 23% (31 cases, and 1 with no value). Over amorphous materials of all sorts, they were 1% high and 2% for 50 bond lengths, and 1% high and 13% for 53 coordination numbers. No formation energy or thermal conductivity was compared.", "properties": {"density": {"bar": "met", "least_change_taken_as_resolved": "12%"}, "Young's modulus": {"bar": "missed, with an error in a change of 21% (23% among films), against a bar of 11% and 64% for predicting no change", "least_change_taken_as_resolved": "26%"}, "refractive index": {"bar": "missed, with an error in a change of 4.1% among films, against a bar of 3.5% and 19% for predicting no change", "least_change_taken_as_resolved": "7%"}, "dielectric constant κ": {"bar": "missed, with an error in a change of 37% (45% among films), against a bar of 15% and 90% for predicting no change", "least_change_taken_as_resolved": "57%"}, "Tauc gap": {"bar": "missed, with an error in a change of 23%, against a bar of 9% and 39% for predicting no change", "least_change_taken_as_resolved": "26%"}, "mean bond length": {"bar": "missed, with an error in a change of 2.7% among films, against a bar of 2% and 22% for predicting no change", "least_change_taken_as_resolved": "4%"}, "mean coordination number": {"bar": "missed, with an error in a change of 13% (15% among films), against a bar of 10% and 69% for predicting no change", "least_change_taken_as_resolved": "17%"}}}, "atoms_in_the_cell": {"Ge": 6, "La": 2, "Nb": 4, "O": 67, "Te": 21}, "density_g_per_cm3": 5.025, "youngs_modulus_gpa": 46.519, "mean_coordination": 4.576, "mean_bond_length_angstrom": 1.991, "formation_energy_ev_per_atom": -1.601, "bulk_modulus_gpa": 34.489, "shear_modulus_gpa": 18.24, "failures": [], "structure_from_the_learned_potential": {"cubic_cell_side_angstrom": 11.643, "positions_angstrom": {"Ge": [[1.572, 4.255, 8.372], [1.955, 1.546, 10.01], [2.696, 10.632, 9.117], [11.583, 8.35, 4.273], [11.406, 2.939, 5.315], [0.552, 0.249, 7.058]], "La": [[8.599, 10.011, 1.951], [2.064, 3.486, 2.244]], "Nb": [[8.753, 6.551, 11.28], [11.079, 1.239, 0.828], [1.057, 7.609, 7.704], [6.249, 4.397, 7.097]], "O": [[7.902, 3.536, 6.744], [3.383, 10.297, 0.857], [3.909, 11.027, 7.638], [7.632, 5.981, 7.465], [0.73, 8.036, 5.88], [4.289, 7.298, 0.226], [0.61, 0.57, 2.449], [5.241, 5.562, 8.242], [11.126, 8.387, 8.362], [11.538, 2.913, 1.367], [3.603, 4.201, 4.299], [2.347, 2.664, 8.733], [1.196, 3.466, 4.491], [9.453, 1.72, 0.028], [0.13, 8.135, 0.997], [8.188, 10.732, 4.34], [0.64, 5.815, 7.898], [3.277, 0.385, 10.101], [8.498, 8.211, 8.859], [5.1, 11.547, 2.259], [2.384, 4.386, 6.764], [8.062, 4.755, 0.305], [0.419, 1.916, 6.589], [6.157, 9.363, 1.091], [9.8, 10.444, 9.377], [1.949, 9.534, 7.798], [10.708, 11.065, 6.85], [7.727, 10.725, 7.206], [5.235, 1.686, 0.11], [9.923, 8.134, 5.211], [4.918, 3.158, 6.425], [3.772, 9.378, 9.999], [4.262, 4.048, 1.295], [9.378, 2.368, 8.546], [4.885, 5.995, 3.022], [1.862, 7.529, 9.694], [3.055, 7.09, 7.429], [9.014, 8.497, 11.601], [6.078, 5.236, 5.291], [7.042, 6.567, 10.272], [9.622, 6.36, 1.459], [1.381, 10.101, 10.483], [6.45, 3.12, 8.746], [10.356, 2.142, 4.211], [11.262, 6.749, 3.483], [7.512, 0.765, 9.722], [11.595, 3.578, 8.838], [10.478, 10.73, 0.39], [9.716, 0.431, 2.403], [0.534, 1.146, 10.97], [7.835, 8.082, 3.196], [7.444, 5.13, 3.018], [7.273, 0.09, 0.667], [10.078, 6.102, 10.278], [2.727, 5.019, 9.545], [10.894, 9.733, 3.374], [3.256, 1.685, 3.147], [1.686, 8.571, 3.561], [2.587, 2.639, 11.444], [10.56, 4.192, 6.213], [4.221, 8.33, 2.795], [4.157, 11.292, 4.854], [2.14, 6.103, 2.382], [7.537, 2.58, 1.899], [1.669, 11.277, 5.77], [1.313, 0.24, 8.612], [7.258, 8.312, 5.886]], "Te": [[3.338, 11.474, 3.096], [7.509, 1.811, 11.491], [10.7, 9.361, 10.792], [11.577, 6.417, 1.623], [9.612, 9.524, 7.683], [3.134, 10.092, 6.198], [8.664, 4.078, 1.996], [9.95, 4.173, 8.039], [5.222, 10.993, 0.379], [7.577, 1.733, 8.067], [10.945, 0.165, 3.81], [8.372, 7.165, 4.717], [5.545, 7.502, 1.555], [2.971, 7.123, 3.737], [6.85, 7.331, 8.52], [5.608, 4.359, 3.66], [3.081, 2.989, 5.707], [6.917, 10.26, 5.584], [4.38, 3.304, 11.238], [3.635, 6.662, 9.178], [2.518, 8.839, 11.421]]}}, "structure_relaxed_by_dft": {"cubic_cell_side_angstrom": 11.692, "positions_angstrom": {"Ge": [[1.548, 4.273, 8.406], [1.985, 1.547, 10.06], [2.722, 10.672, 9.153], [11.644, 8.386, 4.295], [11.467, 2.931, 5.334], [0.582, 0.256, 7.09]], "La": [[8.608, 10.094, 1.946], [2.092, 3.499, 2.276]], "Nb": [[8.777, 6.578, 11.35], [11.143, 1.249, 0.82], [1.074, 7.651, 7.729], [6.248, 4.42, 7.178]], "O": [[7.969, 3.577, 6.859], [3.398, 10.336, 0.823], [3.94, 11.043, 7.662], [7.609, 6.003, 7.54], [0.759, 8.062, 5.898], [4.308, 7.324, 0.23], [0.625, 0.541, 2.416], [5.197, 5.546, 8.281], [11.195, 8.475, 8.353], [11.633, 2.914, 1.37], [3.63, 4.214, 4.358], [2.335, 2.683, 8.782], [1.214, 3.472, 4.514], [9.481, 1.731, 0.094], [0.11, 8.163, 0.965], [8.167, 10.784, 4.327], [0.664, 5.865, 7.933], [3.311, 0.378, 10.142], [8.554, 8.243, 8.79], [5.077, 11.626, 2.251], [2.38, 4.394, 6.8], [8.044, 4.813, 0.338], [0.456, 1.923, 6.614], [6.143, 9.414, 1.129], [9.821, 10.478, 9.397], [1.971, 9.571, 7.818], [10.762, 11.148, 6.91], [7.762, 10.746, 7.185], [5.272, 1.698, 0.083], [9.982, 8.176, 5.236], [4.92, 3.177, 6.482], [3.779, 9.401, 10.038], [4.283, 4.037, 1.314], [9.395, 2.401, 8.632], [4.927, 6.018, 3.079], [1.89, 7.564, 9.747], [3.082, 7.134, 7.481], [9.036, 8.547, 11.62], [6.123, 5.225, 5.345], [7.082, 6.663, 10.301], [9.683, 6.381, 1.456], [1.394, 10.13, 10.506], [6.459, 3.108, 8.795], [10.431, 2.109, 4.222], [11.299, 6.805, 3.468], [7.549, 0.774, 9.782], [11.607, 3.611, 8.834], [10.506, 10.775, 0.349], [9.805, 0.401, 2.422], [0.548, 1.148, 11.008], [7.957, 8.119, 3.166], [7.475, 5.13, 3.053], [7.296, 0.108, 0.686], [10.103, 6.154, 10.332], [2.709, 5.051, 9.583], [10.965, 9.785, 3.398], [3.252, 1.687, 3.213], [1.697, 8.584, 3.575], [2.641, 2.619, 11.497], [10.596, 4.172, 6.239], [4.21, 8.35, 2.798], [4.155, 11.311, 4.849], [2.167, 6.118, 2.424], [7.51, 2.625, 1.888], [1.685, 11.292, 5.805], [1.354, 0.24, 8.647], [7.291, 8.341, 5.834]], "Te": [[3.338, 11.536, 3.12], [7.538, 1.803, 11.552], [10.703, 9.401, 10.816], [11.615, 6.463, 1.616], [9.693, 9.599, 7.683], [3.145, 10.113, 6.235], [8.66, 4.094, 1.996], [9.94, 4.177, 8.042], [5.207, 11.028, 0.398], [7.616, 1.744, 8.133], [11.051, 0.147, 3.802], [8.443, 7.221, 4.707], [5.537, 7.539, 1.572], [2.981, 7.151, 3.76], [6.901, 7.406, 8.556], [5.632, 4.386, 3.716], [3.1, 3.011, 5.757], [6.931, 10.292, 5.586], [4.413, 3.314, 11.305], [3.644, 6.668, 9.219], [2.511, 8.868, 11.43]]}}, "run_times": ["melt and quench on the learned potential PET-MAD-S 1.6 (with VASP's single points, to correct its pressure), 6 runs (99 to 102 atoms): 4,005 to 7,535 s each on 4 vCPUs (Intel Xeon).", "r²SCAN+rVV10 relaxation in VASP, 6 runs (99 to 102 atoms): 1,220 to 4,174 s each on 16 vCPUs (AMD EPYC, Intel Xeon).", "r²SCAN response to a field in VASP, 4 runs (99 to 100 atoms): 1,862 to 4,398 s each on 16 vCPUs (AMD EPYC, Intel Xeon).", "r²SCAN+rVV10 force constants in VASP, 4 runs (99 to 100 atoms): 1,294 to 1,734 s each on 16 vCPUs (AMD EPYC).", "r²SCAN+rVV10 elastic constants in VASP, 6 runs (99 to 102 atoms): 1,435 to 2,657 s each on 16 vCPUs (AMD EPYC, Intel Xeon).", "HSE06 levels in VASP, 4 runs (99 to 100 atoms): 318 to 396 s each on 16 vCPUs (AMD EPYC, Intel Xeon).", "r²SCAN optical spectrum in VASP, 4 runs (99 to 100 atoms): 735 to 1,150 s each on 16 vCPUs (Intel Xeon)."]}